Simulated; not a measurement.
{"conductor": "TiSi2 (C54)", "space_group": "Fddd (70)", "shape": "a free-standing wire along [010]", "atoms_in_the_bare_cut's_repeat": "Ti37Si74", "nominal_diameter_nm_at_r²SCAN's_lattice": 1.55, "series": ["The wires of TiSi2 (C54) along [010]"], "about": "The ballistic conductance counts the channels that are open along the current, with the atoms at rest. It's the most that this perfect periodic structure could pass, with ideal contacts, and isn't a resistivity: a real line conducts far less once it's longer than a mean free path, and roughness can scatter its surface's states most.", "method": "Plane-wave PAW DFT in VASP, in r²SCAN, PBEsol and RPBE, at 450 eV, with the datasets Si and Ti_pv, about 11 Å of vacuum and no dipole correction. The structure is r²SCAN's, and in PBEsol and RPBE it's scaled evenly to that method's own bulk volume, without being relaxed again. The self-consistent run, which gives the work function, has a Gaussian smearing of 0.06 eV, and k-points that span 60 Å or more. In its fixed potential we took the bands and their slopes at 8 k-points in r²SCAN. Our own script then continued each level linearly across its cell of that mesh, found the chemical potential at 300 K, and averaged the number of open channels over the electrons' energies. The bulk's values are calculated likewise, along the same direction. The nominal diameter and cross-section are those of a cylinder that holds the conductor's atoms at the bulk's mean volume for an atom. The excess energy is at 0 K, over as much of the bulk crystal as its atoms make. 1 fΩ m² is 10⁻¹⁵ Ω m², and one quantum is 77.5 µS.", "structure_found_by": "Of the round cuts of about this diameter through the crystal, we took the one that breaks the fewest bonds for its girth and keeps near the formula, by a count of bonds and not by DFT. It keeps r²SCAN's bulk lattice along its axis, in the shortest repeat. PBEsol relaxed all its atoms, both as cut and from a shaken start with no symmetry. The shaken one ended no lower, to within 25 meV, so r²SCAN then relaxed the other. Longer repeats and other packings weren't searched, so it needn't be the lowest form, and a real wire might reconstruct or break up. r²SCAN's relaxation has 0.1 eV of smearing, and k-points that span 40 Å or more. With those it also tried a start with parallel moments and one with mixed signs. No moment of 0.1 μB stayed that lowers the cell by 3 meV, so the final runs start with no spin.", "tests": "Our sums gave free electrons' exact conductance within 1% in one, two and three dimensions, but they can miscount at a node or a small gap, usually upwards, unless the mesh there is very fine. Several metals' bulk conductances are within about 1% of those that a second code, our DFT code, gave by another method, and CoSi's and CuAl2's within 3%. A finer mesh moved most tested bulks' by at most about 1%. In six wires, of Cu, Ru, Mo, NiAl, CoSi and NbAs, a cutoff of 600 eV, 5 Å more vacuum or denser k-points in the self-consistent run moved r²SCAN's conductance by at most 1.3%, its excess energy by 0.2% and its work function by 0.09 eV (2%). Two other settings matter more. ", "lab_check": "The conductance hasn't been checked against measurements. The work functions missed our check, on 24 clean faces of ten elements, in films of 1.5 nm or more, against Derry, Kern and Worth's recommended values (as arXiv:1902.07811 quotes them). On average r²SCAN's were 0.28 eV (5.9%) off, PBEsol's 0.20 eV (4.2%) and RPBE's 0.41 eV (8.7%), mostly too low, where our mark was 5%. Their changes between faces were 38 to 43% off, against a mark of 35%, though about 89% had the right sign.", "doubts": ["Some of these results are doubtful; see the notes after them."], "results": {"r²SCAN": {"ballistic_conductance_along": {"[010]": {"in_quanta_of_2e2_over_h": 6.55, "per_area_of_the_cross_section_per_fOhm_m2": 0.269, "the_bulk's_per_fOhm_m2": 0.594, "over_the_bulk's": 0.453, "conductivity_over_the_bulk's_if_all_states_had_one_lifetime": 0.181}}, "density_of_states_at_the_chemical_potential_per_eV_and_atom_of_the_conductor": 0.387, "the_bulk's_density_of_states": 0.356, "work_function_eV": 4.14, "excess_energy_eV_per_atom": 0.43, "excess_energy_per_nominal_surface_J_m2": 1.91}, "PBEsol": {"lengths_scaled_by": 0.9958, "ballistic_conductance_along": {"[010]": {"in_quanta_of_2e2_over_h": 6.68, "per_area_of_the_cross_section_per_fOhm_m2": 0.277, "the_bulk's_per_fOhm_m2": 0.597, "over_the_bulk's": 0.463, "conductivity_over_the_bulk's_if_all_states_had_one_lifetime": 0.182}}, "density_of_states_at_the_chemical_potential_per_eV_and_atom_of_the_conductor": 0.447, "the_bulk's_density_of_states": 0.38, "work_function_eV": 4.17, "excess_energy_eV_per_atom": 0.48, "excess_energy_per_nominal_surface_J_m2": 2.15}, "RPBE": {"lengths_scaled_by": 1.0101, "ballistic_conductance_along": {"[010]": {"in_quanta_of_2e2_over_h": 6.63, "per_area_of_the_cross_section_per_fOhm_m2": 0.267, "the_bulk's_per_fOhm_m2": 0.585, "over_the_bulk's": 0.457, "conductivity_over_the_bulk's_if_all_states_had_one_lifetime": 0.17}}, "density_of_states_at_the_chemical_potential_per_eV_and_atom_of_the_conductor": 0.457, "the_bulk's_density_of_states": 0.397, "work_function_eV": 4.01, "excess_energy_eV_per_atom": 0.384, "excess_energy_per_nominal_surface_J_m2": 1.67}}, "agreement_on_the_conductance_per_area": {"[010]": {"range_across_methods_as_percent_of_their_mean": 4, "it_is": "below the bulk's in every method"}}, "inside_the_wire": {"about": "In r²SCAN. The shares of the conductance along [010] weigh each state by its projections on the atoms' spheres, which favour d orbitals.", "a_bond_joins_atoms_of_the_ideal_cut_within_A": 3.06, "percent_of_the_bulk's_bonds_lost": 15, "mean_change_in_a_bond's_length_percent": 0.5, "widest_distance_across_between_nuclei_A": 15.0, "percent_of_atoms_that_lost_a_bond": 49, "percent_of_the_conductance_on_those": 57}, "structure_in_r²SCAN": {"repeat_A": [[8.2338, 0.0, 0.0]], "currents'_directions": {"[010]": [1.0, 0.0, 0.0]}, "atoms_A": [["Ti", 4.117, 6.425, 11.129], ["Si", 1.34, 6.425, 11.129], ["Si", 6.893, 6.425, 11.128], ["Ti", 0.0, 8.774, 11.128], ["Ti", 0.0, 4.076, 11.128], ["Si", 5.448, 8.8, 11.174], ["Si", 5.448, 4.05, 11.082], ["Si", 2.786, 8.8, 11.082], ["Si", 2.786, 4.05, 11.175], ["Si", 0.73, 7.614, 8.98], ["Si", 4.843, 5.227, 8.979], ["Si", 3.391, 7.623, 8.979], ["Si", 7.504, 5.236, 8.98], ["Ti", 6.163, 7.609, 9.028], ["Ti", 2.07, 5.241, 9.028], ["Ti", 2.07, 7.609, 13.229], ["Ti", 6.163, 5.241, 13.229], ["Si", 4.843, 7.623, 13.278], ["Si", 0.73, 5.236, 13.277], ["Si", 7.504, 7.614, 13.277], ["Si", 3.391, 5.228, 13.278], ["Ti", 6.155, 2.772, 8.968], ["Si", 4.821, 9.971, 9.034], ["Si", 0.729, 2.891, 8.986], ["Si", 7.504, 9.959, 8.985], ["Si", 3.412, 2.879, 9.034], ["Ti", 2.079, 10.077, 8.968], ["Ti", 2.079, 2.772, 13.29], ["Si", 0.729, 9.959, 13.271], ["Si", 4.821, 2.879, 13.223], ["Si", 3.412, 9.971, 13.223], ["Si", 7.505, 2.891, 13.272], ["Ti", 6.155, 10.077, 13.289], ["Ti", 0.0, 6.425, 6.844], ["Ti", 0.0, 6.425, 15.413], ["Si", 5.431, 6.437, 6.863], ["Si", 5.431, 6.413, 15.394], ["Si", 2.803, 6.412, 6.863], ["Si", 2.803, 6.438, 15.394], ["Ti", 4.117, 1.596, 11.129], ["Si", 1.243, 1.772, 11.116], ["Si", 6.99, 1.772, 11.141], ["Ti", 4.117, 11.255, 11.128], ["Si", 1.243, 11.078, 11.141], ["Si", 6.99, 11.078, 11.115], ["Ti", 4.109, 8.837, 6.848], ["Ti", 4.125, 8.838, 15.409], ["Ti", 4.125, 4.012, 6.848], ["Ti", 4.109, 4.013, 15.409], ["Si", 1.359, 8.884, 6.869], ["Si", 1.387, 8.789, 15.356], ["Si", 1.387, 4.061, 6.902], ["Si", 1.359, 3.966, 15.387], ["Si", 6.846, 8.788, 6.901], ["Si", 6.875, 8.885, 15.387], ["Si", 6.875, 3.965, 6.87], ["Si", 6.846, 4.062, 15.355], ["Ti", 6.26, 12.361, 9.113], ["Ti", 1.973, 0.488, 9.114], ["Si", 0.602, 12.491, 8.909], ["Si", 4.493, 0.546, 8.744], ["Si", 3.74, 12.304, 8.744], ["Si", 7.631, 0.359, 8.909], ["Ti", 1.973, 12.362, 13.143], ["Ti", 6.261, 0.489, 13.144], ["Si", 4.493, 12.304, 13.512], ["Si", 0.602, 0.36, 13.348], ["Si", 7.631, 12.491, 13.348], ["Si", 3.74, 0.546, 13.513], ["Ti", 0.103, 1.676, 6.864], ["Ti", -0.102, 1.676, 15.394], ["Si", 6.038, 0.871, 7.087], ["Si", 5.557, 1.674, 15.269], ["Si", 2.676, 1.674, 6.988], ["Si", 2.196, 0.87, 15.17], ["Ti", -0.103, 11.174, 6.863], ["Ti", 0.102, 11.174, 15.393], ["Si", 5.557, 11.176, 6.988], ["Si", 6.038, 11.98, 15.17], ["Si", 2.196, 11.98, 7.086], ["Si", 2.676, 11.176, 15.269], ["Si", 4.794, 7.507, 4.692], ["Si", 0.927, 5.131, 4.747], ["Si", 7.307, 7.719, 4.747], ["Si", 3.439, 5.342, 4.692], ["Ti", 1.917, 7.592, 4.785], ["Ti", 6.317, 5.256, 4.785], ["Ti", 6.317, 7.593, 17.472], ["Ti", 1.917, 5.258, 17.472], ["Si", 0.927, 7.72, 17.51], ["Si", 4.794, 5.343, 17.565], ["Si", 3.44, 7.508, 17.565], ["Si", 7.307, 5.132, 17.51], ["Ti", 0.0, 13.47, 11.128], ["Ti", 0.0, -0.62, 11.129], ["Si", 5.826, 13.157, 11.62], ["Si", 5.827, -0.307, 10.637], ["Si", 2.408, 13.157, 10.637], ["Si", 2.407, -0.307, 11.62], ["Ti", 2.309, 2.88, 4.872], ["Si", 0.429, 9.739, 4.78], ["Si", 4.678, 3.414, 4.269], ["Si", 3.556, 9.435, 4.268], ["Si", 7.805, 3.11, 4.781], ["Ti", 5.925, 9.969, 4.872], ["Ti", 5.925, 2.881, 17.385], ["Ti", 2.309, 9.97, 17.384], ["Si", 4.678, 9.436, 17.988], ["Si", 0.429, 3.111, 17.477], ["Si", 7.805, 9.74, 17.476], ["Si", 3.556, 3.415, 17.988]]}, "notes_on_the_results": {"doubts": ["An atom moved by 1.0 Å from the ideal cut, so this has partly rebuilt itself, and may no longer have the named faces or the crystal's packing."]}, "run_times": ["r²SCAN relaxation of a bulk crystal, in VASP, 2 runs (6 atoms): 101 to 345 s each on 16 vCPUs (AMD EPYC).", "r²SCAN bands of a bulk crystal, in VASP (6 atoms): 865 s on 32 vCPUs (AMD EPYC).", "PBEsol relaxation of a bulk crystal, in VASP, 2 runs (6 atoms): 52 to 232 s each on 16 vCPUs (AMD EPYC).", "PBEsol bands of a bulk crystal, in VASP (6 atoms): 338 s on 32 vCPUs (Intel Xeon).", "RPBE relaxation of a bulk crystal, in VASP, 2 runs (6 atoms): 48 to 154 s each on 16 vCPUs (AMD EPYC).", "RPBE bands of a bulk crystal, in VASP (6 atoms): 447 s on 32 vCPUs (AMD EPYC).", "PBEsol relaxation of a wire, in VASP, 2 runs (111 atoms): 30,541 to 38,147 s each on 32 vCPUs (Intel Xeon).", "relaxation in VASP, with no result as it passed its time limit: 43,204 s on 32 vCPUs (Intel Xeon).", "r²SCAN relaxation of a wire, in VASP, which ended unfinished, 12 runs (111 atoms): 6,608 to 10,680 s each on 32 vCPUs (AMD EPYC).", "r²SCAN single point of a wire, in VASP, 2 runs (111 atoms): 6,167 to 6,898 s each on 32 vCPUs (AMD EPYC).", "r²SCAN bands of a wire, in VASP (111 atoms): 11,838 s on 32 vCPUs (Intel Xeon).", "r²SCAN single point of a bulk crystal, in VASP (6 atoms): 210 s on 16 vCPUs (Intel Xeon).", "PBEsol bands of a wire, in VASP (111 atoms): 7,594 s on 32 vCPUs (Intel Xeon).", "PBEsol single point of a bulk crystal, in VASP (6 atoms): 217 s on 16 vCPUs (AMD EPYC).", "RPBE bands of a wire, in VASP (111 atoms): 7,628 s on 32 vCPUs (AMD EPYC).", "RPBE single point of a bulk crystal, in VASP (6 atoms): 117 s on 16 vCPUs (AMD EPYC)."]}